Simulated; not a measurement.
{"formula": "Mn5Si3", "space_group": "P6_3/mcm", "property": "electric field gradients and quadrupole couplings", "method": {"name": "r²SCAN", "program": "dft", "known_error": "In our tests on 74 crystals, none a known magnet or with a U, 83 quadrupole couplings lay typically 10% from the measured ones, but small ones can be far off, and in four salts with nearly degenerate d orbitals Fe's Mössbauer splittings were mostly 1.6 to 3 times too large."}, "notes": ["The gradients are for atoms at rest. Vzz is the tensor's principal value of largest size. A coupling is the size of eQVzz/h, for the isotope's tabulated quadrupole moment Q (Stone, IAEA, INDC(NDS)-0833, 2021). A site's number counts its element's sites in the structure's order.", "The gradients are those of the magnetic state, whose order, uneven filling of the orbitals or slight distortion can give a site a gradient or an asymmetry that the structure's symmetry forbids. Where it makes a site's atoms differ, the largest is given. An NQR line leaves out the hyperfine field of that order, which would split it.", "The remaining notes are on the crystal's structure and ground state.", "r²SCAN can give a metal moments that are too large, or that the real one lacks, and can choose the wrong order.", "r²SCAN's large moments on Mn made several metals' volumes over 5% too large in our tests."], "caution": "Some of these results are doubtful; see the notes after them.", "structure": {"cell": {"a": 6.961, "c": 4.822}, "sites": [["Mn", "4d", "1/3", "2/3", 0], ["Mn", "6g", 0.2428, 0, 0.25], ["Si", "6g", 0.5999, 0, 0.25]], "relaxed_in": "r²SCAN", "starting_structure": "a measured one from the Crystallography Open Database"}, "values": {"sites": {"Mn1": {"Vzz_1e21_V_per_m2": -6.85, "asymmetry": 0.0, "Vzz_axis": "along c (towards a neighbouring Mn)", "isotope": "55Mn", "quadrupole_coupling_size_MHz": 54.7, "highest_NQR_line_MHz": 16.4}, "Mn2": {"Vzz_1e21_V_per_m2": -1.94, "asymmetry": 0.36, "Vzz_axis": "at right angles to c (towards a neighbouring Si)", "isotope": "55Mn", "quadrupole_coupling_size_MHz": 15.5, "highest_NQR_line_MHz": 4.52}, "Si": {"Vzz_1e21_V_per_m2": 3.44, "asymmetry": 0.86}}}, "ground_state": {"method": "r²SCAN", "program": "dft", "energy_above_hull_meV_per_atom": 0, "magnetic_order": "ferromagnetic"}, "notes_on_the_results": {"notes": ["By Löwdin's projections, Mn1's d orbitals hold 6.02 electrons, and dxy + dx²−y² − (dxz + dyz)/2 − dz² is −0.10, with z along the axis of Vzz; Mn2's d orbitals hold 5.78 electrons, and dxy + dx²−y² − (dxz + dyz)/2 − dz² is −0.08, with z along the axis of Vzz. These counts move charge from anions to cations, so they compare only between sites with like neighbours, and to about 0.03 electron. A positive imbalance makes Vzz more positive, but uneven p orbitals, which aren't counted, often outweigh it.", "At Si, a coarser mesh of k-points may change the gradient by up to a quarter, or by 0.04 × 10²¹ V/m² where it is small.", "Where the asymmetry is near 1, Vzz's sign and axis say little."]}, "run_times": {"this_property": ["r²SCAN single point with electric field gradients, 2 runs (16 atoms, spin-polarised): 26 s (490 k-points) and 44 s (1,053 k-points) on 16 vCPUs (AMD EPYC).", "r²SCAN single point (16 atoms, 490 k-points, spin-polarised): 39 s on 16 vCPUs (AMD EPYC).", "Together these used 29 vCPU-minutes."]}}